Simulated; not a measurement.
{"formula": "Ba2SnOF6", "space_group": "Cc", "property": "lattice thermal conductivity", "of": {"temperature_K": 600}, "method": {"name": "the phonons' Boltzmann equation with three-phonon, four-phonon and isotope scattering, and wave-like tunnelling between branches, on forces from r²SCAN", "program": "The DFT code, phono3py 4.13 and FourPhonon 1.3, with our own scripts for the force constants", "known_error": "In our tests near 300 K, some in PBEsol, crystals that were too anharmonic for this method or had imaginary modes came out at 0.3 to 4 times the measured value."}, "notes": ["The crystal is taken as perfectly ordered, and any mixing of its elements on one kind of site, as in a solid solution, would usually lower the conductivity, and greatly if their masses differ widely.", "An element's sites are numbered in the order in which the structure lists them.", "Wavevectors q are in the reciprocal axes of the conventional cell.", "The values leave out spin–orbit coupling.", "The remaining notes are on the crystal's structure and ground state.", "The gap of a halide in r²SCAN is typically 25 to 35% too narrow, by our tests."], "caution": "Some of these results are doubtful; see the notes after them.", "values": {"conductivity_W_per_m_K": null}, "structure": {"cell": {"a": 11.584, "b": 9.526, "c": 7.206, "beta": 126.39}, "sites": [["Ba", "4a", 0, 0.1172, 0], ["Ba", "4a", 0.2077, 0.3252, 0.6569], ["Sn", "4a", 0.3835, 0.0018, 0.5587], ["O", "4a", 0.3818, 0.0805, 0.8071], ["F", "4a", 0.0113, 0.1416, 0.379], ["F", "4a", 0.0715, 0.4003, 0.1879], ["F", "4a", 0.1883, 0.0905, 0.8976], ["F", "4a", 0.2838, 0.1834, 0.3826], ["F", "4a", 0.3218, 0.4603, 0.0492], ["F", "4a", 0.4918, 0.1723, 0.2355]], "relaxed_in": "r²SCAN", "starting_structure": "a guess, made by putting other elements into another crystal's structure, and relaxing or resizing it with learned potentials"}, "ground_state": {"method": "r²SCAN", "program": "dft", "energy_above_hull_meV_per_atom": 4, "magnetic_order": "none"}, "notes_on_the_results": {"notes": ["The conductivity isn't settled, since at 600 K the calculated widths of its phonons are on average 12.6% of their frequencies, and we trust this perturbation theory only up to 8%. The fitted force constants give no imaginary phonon.", "The solution itself came to 0.85 W/(m K), as a mean over directions. That and the figures below may be far off, and count as no values. In our tests, crystals that were too anharmonic mostly came out at 0.4 to 0.9 times their measured conductivities, but CuI at 4 times. The force constants were fitted to the forces in 142 randomly displaced supercells, with Born charges found by perturbation theory with r²SCAN.", "By direction, the solution came to 0.85 W/(m K) along a, 0.76 along b and 1.07 along c, and its principal values are 0.74, 0.76 and 1.07. The lowest lies 1° from the normal to b and c.", "The heat capacity is 2.49 MJ/(m³ K). In displacements as large as classical thermal motion's, the cubic forces are 28% of the harmonic ones. The strongest bonds set that figure, which says little of a loosely held atom. Over all the modes, most of which carry little heat, the phonons' widths are on average 12.6% of their frequencies. Four-phonon collisions make 24% of the scattering of those that carry the heat.", "Half of the heat is carried by phonons below 41 cm⁻¹, and nine tenths below 304, in a spectrum that reaches 827 and whose widest gap runs from 534 to 792. Half is carried by free paths of over 4.6 nm, in modes that hold 0.68% of the heat capacity. Half is carried by phonons that are faster than 2.2 km/s, and half by those that live longer than 2.1 ps. These medians follow whichever modes still carry the heat, so more scattering can raise them.", "By frequency, in steps of 50 cm⁻¹ from zero, the shares of the heat are 65, 15, 3, 2, 2, 3, 1, 0, 2 and 4%, with 4% above 500. By branch, counted from the lowest at each wavevector, the first 6 carry 25, 30, 18, 3, 1 and 1%, and the other 54 together 23%.", "These are the 8 modes with the largest shares of the heat on this mesh of 350 wavevectors, each with its number of equivalent wavevectors, its frequency, speed and lifetime, and their joint share: branch 3 at q = (0, 1/5, 0), ×2, 28 cm⁻¹, 3.9 km/s, 5.5 ps, 3.1%; branch 2 at q = (1/5, 1/5, −1/7), ×4, 25 cm⁻¹, 2.4 km/s, 6.8 ps, 2.5%; branch 3 at q = (1/5, 1/5, −1/7), ×4, 42 cm⁻¹, 4.0 km/s, 2.4 ps, 2.4%; branch 3 at q = (0, 0, 1/7), ×2, 38 cm⁻¹, 4.5 km/s, 3.1 ps, 2.3%; branch 2 at q = (0, 1/5, 1/7), ×4, 27 cm⁻¹, 2.4 km/s, 6.6 ps, 2.3%; branch 3 at q = (1/5, 0, −1/7), ×2, 34 cm⁻¹, 4.6 km/s, 3.0 ps, 2.2%; branch 3 at q = (1/5, 1/5, 0), ×4, 42 cm⁻¹, 3.9 km/s, 2.2 ps, 2.1%; branch 2 at q = (0, 1/5, 0), ×2, 18 cm⁻¹, 2.5 km/s, 8.9 ps, 2.0%. The modes nearest Γ also stand for the longer waves that the mesh misses, so their shares, and those of the lowest frequencies, depend on the mesh. The four-phonon rates are sampled at random, so the lifetime and share of a mode that is scattered mostly that way can be far off.", "It would be 18% higher without four-phonon scattering, the same with one isotope of each element, and the same by relaxation times. Tunnelling between modes gives 56% of it, or 0.48 W/(m K), which is left out of the shares of the heat above. Our own correction for the longest sound waves, which phono3py's mesh samples poorly, gives 7% of the conductivity. In grains of 100 nm, whose walls scatter every phonon, it is 0.82 W/(m K), or 96% as much. That includes 0.48 W/(m K) of tunnelling, which was calculated again with the walls' scattering added to the modes' widths. Of the heat in those grains, tunnelling aside, half is carried below 42 cm⁻¹ and nine tenths below 334, and the lowest three branches carry 70%. With tunnelling, the conductivity within such a grain is 0.82 W/(m K) along a, 0.73 along b and 1.03 along c. Tunnelling isn't calculated again for the mean values without four-phonon scattering and with one isotope of each element, but is held at 0.48 W/(m K).", "By the fitted force constants, the lowest optical mode at Γ is 58 cm⁻¹, with 66% of its kinetic energy on Ba (50% on Ba2 and 16% on Ba1) and 23% on F; and the lowest mode of the waves that double the cell, at q = (1/2, 1/2, 0), is 33 cm⁻¹, with 46% of its kinetic energy on Ba (24% on Ba2 and 21% on Ba1), 31% on Sn and 19% on F. Under 40 cm⁻¹ the fit can be off by tens of cm⁻¹, and can hide a weak instability. A mode can be low because its atoms are heavy, so these shares needn't show which atom is held most loosely.", "At 600 K its phonons are strongly damped. Heat then also shifts their frequencies, which is left out, and can change the value by a third or more.", "A separate calculation of its harmonic spectrum, by frozen waves, found no imaginary mode at its own wavevectors."]}, "run_times": {"this_property": ["Drawing of randomly displaced supercells: 3 s on 4 vCPUs (AMD EPYC).", "r²SCAN single point, 82 runs: from 6 s (100 atoms, 2 k-points) to 30 s (100 atoms, 4 k-points) on 16 vCPUs, summing to 18 min.", "r²SCAN single point, 64 runs: from 11 s (60 atoms, 2 k-points) to 43 s (80 atoms, 2 k-points) on 4 vCPUs, summing to 25 min.", "r²SCAN DFPT permittivity and Born charges with their ground state (20 atoms, 32 k-points, further k-points of its own for the field's response): 22 s on 16 vCPUs (AMD EPYC).", "phono3py and FourPhonon, phonon Boltzmann transport with three-phonon scattering and randomly sampled four-phonon processes, after a fit of force constants to given forces (20 atoms, 350 three-phonon q-points): 13 min on 16 vCPUs (Intel Xeon).", "Together these used 10 vCPU-hours."]}}